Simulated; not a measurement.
{"material": "amorphous Hf₅₉Al₄₁ oxynitride with 46% N", "nominal_atomic_percent": {"Al": 16.67, "Hf": 23.99, "N": 27.3, "O": 32.04}, "how_its_cells_were_made": "The learned potential PET-MAD-S 1.6 cooled 6 melts of about 98 atoms (starting temperature 4300 to 4500 K) at 95 to 99 K/ps, with its pressure corrected to DFT's, to 45% of their starting temperature, and then to 300 K in a few ps. VASP, in r²SCAN+rVV10 without spin, then relaxed each glass's atoms and volume at 0 K. Springs kept the hot anions from pairing. So fast a quench leaves more disorder than a real glass has, and the composition may really crystallise or unmix.", "cell": "Number 4 of 6. One cell's values scatter about the glass's.", "atoms_in_the_cell": {"Al": 16, "Hf": 25, "N": 28, "O": 32}, "structure": {"method": "A learned potential's quench, last relaxed in r²SCAN+rVV10 by our DFT code.", "cubic_cell_side_angstrom": 10.622, "positions_angstrom": {"Al": [[3.89, 7.82, 7.14], [2.73, 2.77, 8.79], [4.44, 4.42, 1.91], [10.03, 6.92, 10.16], [9.99, 5.11, 5.56], [5.78, 7.68, 2.23], [3.35, 10.61, 7.16], [8.18, 7.43, 4.01], [1.9, 2.96, 1.39], [9.38, 10.34, 4.88], [1.92, 8.48, 9.42], [4.25, 9.71, 4.1], [6.15, 0.09, 0.83], [7.29, 10.27, 3.17], [4.89, 9.42, 9.08], [7.18, 7.95, 0.19]], "Hf": [[2.32, 8.16, 1.77], [6.03, 1.89, 8.98], [7.68, 4.7, 1.04], [1.88, 5.73, 7.28], [10.05, 9.43, 1.83], [6.87, 7.05, 7.33], [9.0, 2.29, 6.81], [0.01, 5.8, 2.44], [1.97, 5.65, 10.43], [1.76, 0.6, 4.11], [5.05, 2.03, 3.46], [5.41, 4.03, 6.9], [3.36, 0.58, 0.82], [8.85, 1.82, 0.02], [8.82, 9.83, 9.15], [2.45, 4.05, 4.44], [8.37, 4.58, 8.6], [4.62, 6.67, 4.66], [6.62, 9.98, 6.34], [1.46, 8.06, 4.84], [9.85, 2.48, 3.43], [5.08, 6.23, 9.78], [0.8, 0.51, 9.44], [10.07, 7.91, 7.27], [7.08, 4.63, 4.25]], "N": [[6.82, 9.13, 1.69], [5.45, 8.26, 6.22], [0.69, 7.2, 0.9], [6.03, 5.59, 5.81], [4.19, 8.14, 3.09], [0.45, 6.57, 6.02], [1.23, 4.57, 1.31], [8.09, 8.93, 7.41], [2.95, 7.03, 5.83], [7.15, 2.9, 7.5], [9.79, 4.13, 7.09], [9.15, 5.32, 10.43], [9.99, 0.22, 0.31], [6.07, 8.01, 9.22], [9.66, 1.68, 8.75], [2.91, 10.02, 5.4], [6.31, 6.41, 0.9], [8.91, 8.34, 10.5], [0.34, 4.29, 4.11], [1.23, 9.49, 3.02], [0.89, 6.92, 8.84], [3.25, 9.1, 8.26], [9.11, 0.21, 3.1], [3.93, 5.08, 3.53], [0.18, 9.48, 8.5], [5.31, 0.22, 7.83], [6.33, 5.31, 8.46], [1.99, 9.83, 0.18]], "O": [[3.19, 7.37, 10.6], [9.5, 7.68, 2.91], [7.32, 0.46, 10.09], [7.8, 9.09, 4.55], [3.92, 4.89, 0.3], [8.22, 0.61, 5.89], [4.7, 9.79, 0.2], [7.31, 3.23, 10.19], [3.71, 6.32, 8.19], [3.62, 2.79, 1.97], [5.75, 3.06, 5.01], [1.9, 4.29, 8.86], [5.74, 0.06, 4.43], [9.07, 2.96, 1.65], [10.44, 9.11, 5.59], [2.19, 2.07, 10.44], [6.56, 6.82, 3.58], [3.71, 0.3, 2.8], [3.13, 2.17, 4.48], [4.43, 3.02, 8.48], [8.47, 3.2, 4.71], [0.04, 1.23, 5.03], [3.03, 4.23, 6.32], [2.32, 1.25, 7.96], [6.09, 3.84, 2.44], [8.75, 6.5, 7.97], [1.11, 1.88, 2.53], [5.04, 1.51, 0.11], [1.59, 6.81, 3.3], [8.51, 6.1, 5.16], [6.48, 1.07, 2.28], [8.55, 5.21, 2.76]]}}, "density": {"method": "The volume that VASP's r²SCAN+rVV10 gave after the learned potential's quench.", "known_error": "It was 4% from the measured density (root mean square) in 45 oxide glasses and dense films.", "g_per_cm3": 8.03}, "thermal_conductivity": {"method": "Calculated by the harmonic theory of Allen and Feldman, in r²SCAN+rVV10 without spin, by our plane-wave PAW DFT code. That relaxed the cell's atoms again at its volume, to 0.003 eV/Å, and found its force constants by perturbation theory, at 500 eV and Γ. They were interpolated to 4×4×4 wavevectors, with the long-ranged forces of the Born charges. A mode's diffusivity sums its couplings to the others by the heat flux, and we gave that sum's delta function a Gaussian's standard deviation of 1.3 meV, which is four spacings of the lower half of the modes. The modes have Bose–Einstein statistics, and the structure is frozen at every temperature. Anharmonicity, the long free paths of sound waves, any electrons' heat and a film's interfaces are left out.", "known_error": "It usually reads low, and it failed its check on films. For about 55 bulk oxide glasses at room temperature, it gave a median 0.8 of the measured value, and 0.65 to 1.1 for eight in ten. About a quarter of those were measured as diffusivities, which we multiplied by our own heat capacities. For 19 oxide and nitride films the median was 0.8 too, but that range was 0.5 to 1.6, and it predicted the changes between one laboratory's films no better than assuming none. In–Zn and In–Ga–Zn oxides read 0.45 to 0.75, and no oxide of Hf or Zr could be checked. Other temperatures are nearly unchecked, and the cold values can be much lower still, as Si₃N₄'s was at 100 K.", "at_300_k_w_per_m_k": 0.788, "along_x_y_and_z_at_300_k_w_per_m_k": [0.747, 0.778, 0.839], "by_temperature_w_per_m_k": {"100 K": 0.338, "150 K": 0.491, "200 K": 0.617, "250 K": 0.715, "300 K": 0.788, "400 K": 0.882, "500 K": 0.937, "600 K": 0.97}}, "dielectric_response": {"method": "Perturbation theory in r²SCAN+rVV10 by our DFT code, on a shifted 2×2×2 mesh, with the ions' part from the harmonic modes at Γ. One soft mode can dominate that part in a cell.", "known_error": "These weren't themselves checked against measurements. In 356 oxide cells both constants were a median 2% above those of a method in VASP, whose static constant erred by about 25% against measured oxides. That one was 1.6 to 1.8 times too high for five of nine films with much La or Zr, and only 0.4 to 0.6 of the four highest measured constants, those of Nb₂O₅, SrTa₂O₆, LaLuO₃ and a bismuth borate.", "electronic_dielectric_constant": 5.23, "static_dielectric_constant": 21.4, "mean_born_charges_e": {"Al": 2.87, "Hf": 4.8, "N": -3.03, "O": -2.53}}, "run_times": ["r²SCAN+rVV10 relaxation, perturbation theory with a field and Allen–Feldman sums in our DFT code (101 atoms): 723 s on 16 vCPUs (AMD EPYC)."]}